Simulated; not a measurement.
{"formula": "RbZn4As2P", "space_group": "P4/mmm", "property": "lattice thermal conductivity", "of": {"temperature_K": 600}, "method": {"name": "the phonons' Boltzmann equation with three-phonon, four-phonon and isotope scattering, and wave-like tunnelling between branches, on forces from r²SCAN", "program": "The DFT code, phono3py 4.13 and FourPhonon 1.3, with our own scripts for the force constants", "known_error": "In our tests near 300 K, some in PBEsol, crystals that were too anharmonic for this method or had imaginary modes came out at 0.3 to 4 times the measured value."}, "notes": ["The crystal is taken as perfectly ordered, and any mixing of its elements on one kind of site, as in a solid solution, would usually lower the conductivity, and greatly if their masses differ widely.", "Wavevectors q are in the reciprocal axes of the conventional cell."], "caution": "Some of these results are doubtful; see the notes after them.", "structure": {"cell": {"a": 4.107, "c": 10.291}, "sites": [["Rb", "1a", 0, 0, 0], ["Zn", "4i", 0, 0.5, 0.3485], ["As", "2h", 0.5, 0.5, 0.2138], ["P", "1b", 0, 0, 0.5]], "relaxed_in": "r²SCAN", "starting_structure": "a calculated one, made by putting other elements into a structure from the Materials Project or the Crystallography Open Database and relaxing it with the learned potential PET-OMat"}, "values": {"conductivity_W_per_m_K": null}, "ground_state": {"method": "r²SCAN", "program": "dft", "energy_above_hull_meV_per_atom": 0, "magnetic_order": "none"}, "notes_on_the_results": {"notes": ["The conductivity isn't settled, since in displacements as large as thermal motion's at 600 K the cubic forces are 35.7% of the harmonic ones, and we trust force constants of the lattice at rest only up to 30%. The fitted force constants give no imaginary phonon.", "Its phonons' widths are on average 19.4% of their frequencies, counting none as over 100%, where we trust this perturbation theory only up to 8%. The solution itself came to 0.74 W/(m K), as a mean over directions. That and the figures below may be far off, and count as no values. In our tests, crystals that were too anharmonic mostly came out at 0.4 to 0.9 times their measured conductivities, but CuI at 4 times. The force constants were fitted to the forces in 90 randomly displaced supercells, without the long-range forces of Born charges, for which the crystal's gap in r²SCAN is too narrow.", "By direction, the solution came to 0.91 W/(m K) in the plane of a and b, and 0.39 along c.", "The heat capacity is 1.89 MJ/(m³ K). In displacements as large as classical thermal motion's, the cubic forces are 36% of the harmonic ones. The strongest bonds set that figure, which says little of a loosely held atom. Over all the modes, most of which carry little heat, the phonons' widths are on average 19.4% of their frequencies. Four-phonon collisions make 25% of the scattering of those that carry the heat.", "Half of the heat is carried by phonons below 42 cm⁻¹, and nine tenths below 117, in a spectrum that reaches 284. Half is carried by free paths of over 4.4 nm, in modes that hold 1.4% of the heat capacity. Half is carried by phonons that are faster than 1.9 km/s, and half by those that live longer than 2.3 ps. These medians follow whichever modes still carry the heat, so more scattering can raise them. Those figures are of the mean over directions. In the worst one, half of the heat is carried by modes that hold 0.20% of the heat capacity, and the carriers' velocities have a median component that way of 1.4 km/s, and their lifetimes a median of 5.2 ps. In the best, those are 1.2%, 1.5 km/s and 2.2 ps.", "By frequency, in steps of 20 cm⁻¹ from zero, the shares of the heat are 13, 35, 22, 11, 6, 4, 3, 1 and 1%, with 4% above 180. By branch, counted from the lowest at each wavevector, the first 6 carry 17, 23, 24, 5, 3 and 3%, and the other 18 together 24%.", "These are the 8 modes with the largest shares of the heat on this mesh of 1,125 wavevectors, each with its number of equivalent wavevectors, its frequency, speed and lifetime, and their joint share: branch 3 at q = (1/15, 0, 0), ×4, 23 cm⁻¹, 4.2 km/s, 11 ps, 5.8%; branch 3 at q = (1/15, 0, 1/5), ×8, 29 cm⁻¹, 3.5 km/s, 5.1 ps, 3.6%; branch 2 at q = (1/15, 0, 0), ×4, 10 cm⁻¹, 1.9 km/s, 31 ps, 3.3%; branch 2 at q = (1/15, 0, 1/5), ×8, 18 cm⁻¹, 2.0 km/s, 14 ps, 3.3%; branch 3 at q = (1/15, 1/15, 1/5), ×8, 34 cm⁻¹, 3.2 km/s, 4.5 ps, 2.3%; branch 3 at q = (1/15, 1/15, 0), ×4, 29 cm⁻¹, 3.8 km/s, 6.2 ps, 2.3%; branch 3 at q = (0, 0, 1/5), ×2, 19 cm⁻¹, 2.8 km/s, 12 ps, 1.9%; branch 2 at q = (2/15, 1/15, 1/5), ×16, 31 cm⁻¹, 2.3 km/s, 3.7 ps, 1.7%. The modes nearest Γ also stand for the longer waves that the mesh misses, so their shares, and those of the lowest frequencies, depend on the mesh. The four-phonon rates are sampled at random, so the lifetime and share of a mode that is scattered mostly that way can be far off.", "It would be 28% higher without four-phonon scattering, the same with one isotope of each element, and the same by relaxation times, which treat every collision as resisting the flow. Tunnelling between modes gives 33% of it, or 0.25 W/(m K), which is left out of the shares of the heat above. Our own correction for the longest sound waves, which phono3py's mesh samples poorly, gives 7% of the conductivity. In grains of 100 nm, whose walls scatter every phonon, it is 0.69 W/(m K), or 93% as much. That includes 0.25 W/(m K) of tunnelling, which was calculated again with the walls' scattering added to the modes' widths. Of the heat in those grains, tunnelling aside, half is carried below 45 cm⁻¹ and nine tenths below 124, and the lowest three branches carry 60%. With tunnelling, the conductivity within such a grain is 0.85 W/(m K) along a, 0.85 along b and 0.36 along c. Tunnelling isn't calculated again for the mean values without four-phonon scattering and with one isotope of each element, but is held at 0.25 W/(m K).", "By the fitted force constants, the lowest optical mode at Γ is 45 cm⁻¹, moving the atoms mostly perpendicular to c, with 41% of its kinetic energy on Zn, 26% on P and 24% on Rb; and the lowest mode of the waves that double the cell, at A, is 24 cm⁻¹, moving the atoms mostly perpendicular to c, with 100% of its kinetic energy on Zn. Under 40 cm⁻¹ the fit can be off by tens of cm⁻¹, and can hide a weak instability. A mode can be low because its atoms are heavy, so these shares needn't show which atom is held most loosely.", "At 600 K its phonons are strongly damped. Heat then also shifts their frequencies, which is left out, and can change the value by a third or more.", "A separate calculation of its harmonic spectrum, by frozen waves, found no imaginary mode at its own wavevectors.", "The remaining notes are on the crystal's structure and ground state.", "In r²SCAN, a gap as narrow as this crystal's is often half the real one, or less."]}, "run_times": {"this_property": ["Drawing of randomly displaced supercells: 1 s on 4 vCPUs (AMD EPYC).", "r²SCAN single point, 94 runs: from 11 s (24 atoms, 36 k-points) to 1.9 min (40 atoms, 4×4×4 k-mesh) on 16 vCPUs, summing to 51 min.", "phono3py and FourPhonon, phonon Boltzmann transport with three-phonon scattering and randomly sampled four-phonon processes, after a fit of force constants to given forces (8 atoms, 1,125 three-phonon q-points): 2.0 min on 16 vCPUs (Intel Xeon).", "Together these used 14 vCPU-hours."]}}